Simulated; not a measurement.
{"formula": "Bi3Te2S", "space_group": "P-3m1", "property": "Seebeck coefficient against doping and temperature", "of": {"carriers": "electrons"}, "method": {"name": "Boltzmann equation at a constant relaxation time, on r²SCAN's bands with spin–orbit coupling and without rVV10", "program": "The DFT code and BoltzTraP2 26.3.1", "known_error": "In our tests on six undoped semimetals at 300 K, it had the wrong sign in four, and missed the measured coefficients by 9 to 177 μV/K. In later tests with the DFT code on ScAs and WSi₂, whose bands overlap by over 1 eV, it had the right signs, and missed their small coefficients by up to 7 μV/K. In our tests on 18 doped crystals with gaps under 1 eV in r²SCAN, it missed 76 measured coefficients by 24 μV/K in the median, and nine in ten by under 100. Our checks add no k-points between the lines that a note describes, so a value can occasionally be off by several times what they show, above all where many bands cross near an edge, as in a supercell."}, "notes": ["The undoped values hang on the gap, and the coefficient above all on the assumption that electrons and holes have the same relaxation time.", "Each mass is that of one parabolic band with as many electrons and the same conductivity or Seebeck coefficient. Those are of the electrons alone, and count the undoped crystal's own among them.", "The values without an axis are for grains of all orientations side by side.", "While one sign of carrier conducts, the coefficient depends on how the relaxation time changes with energy, and not on its length. The second set of values has scattering in proportion to the density of states, which in doped crystals missed measurements by more, nearly always falling short, and sometimes had the wrong sign.", "Doping only moves the Fermi level in the static crystal's bands, which is crude at 10²¹ per cm³. Phonon drag and polarons are left out, and whether the crystal can be so doped or so heated isn't calculated.", "The remaining notes are on the crystal's structure and ground state.", "The ground state's two gaps alone don't show whether spin–orbit coupling has inverted the bands."], "caution": "Some of these results are doubtful; see the notes after them.", "values": {"net_doping_per_cm3": [1e+18, 1e+19, 1e+20, 1e+21], "seebeck_coefficient_microvolt_per_K": {"300 K": [77, 43, -142, -29], "600 K": [23, 17, -45, -62], "900 K": [0, -3, -31, -84]}, "seebeck_coefficient_with_scattering_by_density_of_states_microvolt_per_K": {"300 K": [92, 89, null, -15], "600 K": [44, 41, 1, -36], "900 K": [35, 33, 14, -42]}, "seebeck_coefficient_by_axis_microvolt_per_K": {"a": {"300 K": [82, 49, -140, -28], "600 K": [30, 24, -37, -63], "900 K": [8, 5, -23, -84]}, "c": {"300 K": [-33, -63, -164, -35], "600 K": [-149, -153, -175, -58], "900 K": [-166, -166, -171, null]}}, "conductivity_over_relaxation_time_1e18_per_ohm_m_s": {"300 K": [2.1, 2.0, 3.2, 22], "600 K": [6.0, 5.9, 6.1, 22], "900 K": [9.2, 9.2, 9.3, 21]}, "conductivity_over_relaxation_time_by_axis_1e18_per_ohm_m_s": {"a": {"300 K": [3.1, 2.9, 4.5, 29], "600 K": [8.6, 8.5, 8.6, 29], "900 K": [13, 13, 13, 29]}, "c": {"300 K": [0.29, 0.29, 0.59, 7.9], "600 K": [0.74, 0.76, 1.0, 6.7], "900 K": [1.3, 1.3, 1.6, 5.9]}}, "undoped_seebeck_coefficient_microvolt_per_K": {"300 K": 80, "600 K": 24, "900 K": 0}, "undoped_seebeck_coefficient_with_scattering_by_density_of_states_microvolt_per_K": {"300 K": 92, "600 K": 45, "900 K": 35}, "undoped_seebeck_coefficient_by_axis_microvolt_per_K": {"a": {"300 K": 86, "600 K": 31, "900 K": 8}, "c": {"300 K": -29, "600 K": -149, "900 K": -165}}, "undoped_conductivity_over_relaxation_time_1e18_per_ohm_m_s": {"300 K": 2.2, "600 K": 6.0, "900 K": 9.2}, "undoped_conductivity_over_relaxation_time_by_axis_1e18_per_ohm_m_s": {"a": {"300 K": 3.1, "600 K": 8.6, "900 K": 13}, "c": {"300 K": 0.29, "600 K": 0.74, "900 K": 1.3}}, "undoped_carriers_of_each_sign_per_cm3": {"300 K": 2e+19, "600 K": 8.6e+19, "900 K": 1.6e+20}, "fermi_level_above_the_conduction_band_bottom_eV": {"300 K": [-0.05, -0.05, 0.0, 0.19], "600 K": [-0.06, -0.05, -0.02, 0.18], "900 K": [-0.06, -0.06, -0.03, 0.17]}, "conductivity_mass_in_electron_masses": {"300 K": [0.99, 0.99, 1.0, 1.3], "600 K": [1.1, 1.1, 1.1, 1.3], "900 K": [1.2, 1.2, 1.2, 1.4]}, "seebeck_mass_in_electron_masses": {"300 K": [2.2, 2.2, 2.0, 0.96], "600 K": [1.5, 1.5, 1.5, 1.1], "900 K": [1.3, 1.3, 1.3, 1.1]}, "highest_power_factor_over_relaxation_time_1e10_W_per_m_K2_s": {"300 K": 8.5, "600 K": 11, "900 K": 15}, "doping_at_that_power_factor_per_cm3": {"300 K": 2e+20, "600 K": 5e+20, "900 K": 9e+20}, "seebeck_coefficient_at_that_power_factor_microvolt_per_K": {"300 K": -123, "600 K": -92, "900 K": -86}, "with_a_coefficient_of_at_least_100_microvolt_per_K": {"highest_power_factor_over_relaxation_time_1e10_W_per_m_K2_s": {"600 K": 10}, "doping_at_that_power_factor_per_cm3": {"600 K": 4e+20}, "seebeck_coefficient_at_that_power_factor_microvolt_per_K": {"600 K": -100}}, "gap_of_these_bands_eV": 0.05}, "structure": {"cell": {"a": 4.317, "c": 24.045}, "sites": [["Bi", "2c", 0, 0, 0.1038], ["Bi", "2d", "1/3", "2/3", 0.2764], ["Bi", "2d", "1/3", "2/3", 0.5354], ["Te", "2c", 0, 0, 0.3502], ["Te", "2d", "1/3", "2/3", 0.8092], ["S", "2d", "1/3", "2/3", 0.0529]], "relaxed_in": "r²SCAN+rVV10", "starting_structure": "a calculated one from the Materials Project"}, "ground_state": {"method": "r²SCAN+rVV10", "program": "dft", "energy_above_hull_meV_per_atom": 53, "magnetic_order": "none"}, "notes_on_the_results": {"notes": ["The undoped crystal's own electrons and holes change the coefficient by 10 μV/K or more up to 10²⁰ per cm³ at 300 K, up to 10²⁰ at 600 K and up to 10²¹ at 900 K, and the second set's often at heavier doping and lower temperature too. Those values, of which some even have their sign reversed, hang on the gap, and on giving electrons and holes the same relaxation time. r²SCAN usually makes a gap too narrow. HSE06 gives these bands a gap of 0.04 eV.", "The bands have a gap of 0.05 eV, against a gap or overlap of under 0.05 eV without spin–orbit coupling. A narrow gap or an overlap can change much with the method, and these results with it.", "The sums count the calculated bands' states within 1.2 eV of the band edges, with BoltzTraP2's limit on the Fermi function's argument (fd._FD_XMAX) set to 60. For the second set, our script finds the mean squared velocity at each energy in bins of 0.005 meV, on up to eight randomly shifted k-meshes.", "BoltzTraP2 interpolated the bands from 993 k-points that symmetry leaves distinct, and misses further points near the edges by about 2 meV. The crystal's lattice planes lie up to 24.0 Å apart, so each k-point near a band edge was put on a line of 16 across the zone, at right angles to those planes. As a check, the sums were repeated with lines of half as many, and with a Fourier series that is smoother from one line to the next, and on a coarser mesh of the interpolated bands, each time with other random shifts. That changes the given tables of Seebeck coefficients and conductivities by 5% or less, with a coefficient's size taken as at least 86 μV/K and at most 500. Any that it changes by over 5%, or doesn't give, is null, as is an axis's coefficient wherever its conductivity is. So is any mass or power factor that rests on one, or itself changes by over 10%, or whose best doping isn't settled.", "If the real crystal has a gap, even HSE06 may leave it too narrow or closed, since the structure was relaxed without one, which can move the bonds that set it.", "The highest power factor is sought among the dopings of 10¹⁷ to 10²¹ per cm³ that give the coefficient the carriers' own sign, and leave the Fermi level within 0.5 eV of the gap. At 600 and 900 K its coefficient is under 100 μV/K in size, so the carriers' own conduction of heat would leave a poor thermoelectric.", "The remaining notes are on the crystal's structure and ground state.", "Another structure of this formula, one built by analogy with a form of Bi₃Te₂Se, in space group P-3m1 too but with its atoms arranged differently, lies 48 meV per atom below the crystal.", "The ground state's bands, in r²SCAN+rVV10, touch or overlap only slightly, and that functional can close a real gap."]}, "run_times": {"this_property": ["r²SCAN single point, 2 runs (12 atoms): 6 s (27 k-points) and 12 s (144 k-points) on 4 vCPUs (AMD EPYC).", "r²SCAN single point with band energies, 2 runs (12 atoms, 98 k-points): 13 s (bands at 71 k-points) and 14 s (bands at 232 k-points) on 16 vCPUs (AMD EPYC).", "r²SCAN single point with band energies, 2 runs (12 atoms, 98 k-points): 14 s (bands at 14 k-points) and 16 s (bands at 15 k-points) on 4 vCPUs (AMD EPYC).", "r²SCAN+SOC single point with band energies, 8 runs (12 atoms, 98 k-points): from 22 s (bands at 19 k-points) to 8.8 min (bands at 211 k-points) on 16 vCPUs, summing to 26 min.", "BoltzTraP2, band interpolation and Boltzmann transport, 4 runs (12 atoms, 13 bands): from 27 s (501 irreducible k-points) to 71 s (993 irreducible k-points) on 4 vCPUs (AMD EPYC), summing to 3.5 min.", "Together these used 7.3 vCPU-hours."]}}